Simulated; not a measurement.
{"formula": "Mg4ZnSe5", "space_group": "R3m", "property": "Bader charges", "method": {"name": "r²SCAN+rVV10, with Bader's analysis of the density", "program": "our DFT code", "known_error": "In our tests on over 100 crystals, our DFT code's and VASP's mean charges of an element differed by 0.01 e in the median, and by about 0.3 e at most, in perchlorates, where our DFT code's match a calculation with all the electrons."}, "notes": ["Sites are numbered by element in the order of the structure's list, and are given only where an element's atoms differ by 0.05 e or more.", "A Bader charge is not an oxidation state: in a salt it's usually smaller, and in an alloy it also counts how the atoms share the space.", "Our own script averages the atoms' charges, and gives any maximum of the density on a bond between two like atoms of a non-metal or metalloid to those atoms.", "The remaining notes are on the crystal's structure and ground state.", "The gap in r²SCAN+rVV10 is typically 20 to 30% too narrow, by our tests."], "values": {"mean_charges_e": {"Mg": 1.65, "Zn": 0.84, "Se": -1.49}, "charges_of_unlike_sites_e": {"Se1": -1.05, "Se2": -1.65, "Se3": -1.65, "Se4": -1.44, "Se5": -1.65}, "mean_basin_volumes_Å3": {"Mg": 6.7, "Zn": 15.3, "Se": 42.1}}, "structure": {"cell": {"a": 4.146, "c": 50.948}, "sites": [["Mg", "3a", 0, 0, 0], ["Mg", "3a", 0, 0, 0.1979], ["Mg", "3a", 0, 0, 0.4011], ["Mg", "3a", 0, 0, 0.5989], ["Zn", "3a", 0, 0, 0.7994], ["Se", "3a", 0, 0, 0.1475], ["Se", "3a", 0, 0, 0.3508], ["Se", "3a", 0, 0, 0.5486], ["Se", "3a", 0, 0, 0.7514], ["Se", "3a", 0, 0, 0.9497]], "relaxed_in": "r²SCAN+rVV10", "starting_structure": "a calculated one from the Alexandria database"}, "ground_state": {"method": "r²SCAN+rVV10", "program": "our DFT code", "energy_above_hull_meV_per_atom": 30, "magnetic_order": "none"}, "run_times": {"this_property": ["Our DFT code, r²SCAN+rVV10 single point with Bader charges (10 atoms, 196 k-points): 27 s on 4 vCPUs (AMD EPYC)."]}}